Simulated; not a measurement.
{"formula": "LaRh5SbP2", "space_group": "P4/mmm", "property": "orbital make-up of the electronic states", "method": {"name": "r²SCAN, with Löwdin's projections of the states", "program": "our DFT code", "known_error": "In our tests on 61 crystals, our DFT code and VASP agreed within 0.05 eV on a centre and 1 point on a share nine times in ten, but another choice of orbitals often changes a share by 10 to 60% of itself, and typically moves a centre by 0.1 eV, or by 0.3 for an early metal's d and 0.7 for a metal's p."}, "notes": ["Our DFT code projects the states on free atoms' orbitals, made orthogonal by Löwdin's method, and our own script averages over energy, so counts and shares are approximate.", "A shell's centre is the mean energy of the middle 80% of its filled states, over all its element's atoms, and its marks are the means around their 10% and 90% points. Its count includes its share of the bonds, so a formally empty shell has one too.", "Energies are from the Fermi level, and states are counted down to −12 eV, or −17 for La 5d, Sb 5s, Sb 5p and P 3p. A shell may have gaps between its marks, so its centre is a mean and needn't be a level. Weight in a distant band can pull a mark far out, and the centre too.", "Densities of states are of both spins, and are converged to about 5%, except beside narrow peaks and in dips. Those at the Fermi level are averaged over about 0.1 eV, so beside a steep edge they take in its tail.", "The rest of the states lies in shells that aren't named, such as most elements' outer s, or in no orbital, as between the atoms. Most metals' empty p shells aren't projected on, so their neighbours' counts and shares take in part of that weight.", "The d shell of La is wide enough to take in part of the neighbours' states, so its weight in the filled states and at the Fermi level can be too high.", "The f shell of La is empty in the free atom, so its count is mixed in from other states, and its weight in the filled states and at the Fermi level depends much on the projection.", "These states are calculated without spin–orbit coupling, which would split Sb 5p."], "structure": {"cell": {"a": 4.035, "c": 10.143}, "sites": [["La", "1a", 0, 0, 0], ["Rh", "1c", 0.5, 0.5, 0], ["Rh", "4i", 0, 0.5, 0.3292], ["Sb", "1b", 0, 0, 0.5], ["P", "2h", 0.5, 0.5, 0.224]], "relaxed_in": "r²SCAN", "starting_structure": "a calculated one from the Alexandria database"}, "values": {"filled_shells": {"La 5d": {"electrons_per_atom": 1.9, "centre_eV": -3.02, "lower_mark_eV": -6.1, "upper_mark_eV": -0.9}, "La 4f": {"electrons_per_atom": 0.3, "centre_eV": -2.13, "lower_mark_eV": -3.9, "upper_mark_eV": -0.5}, "Rh 4d": {"electrons_per_atom": 8.3, "centre_eV": -2.99, "lower_mark_eV": -5.5, "upper_mark_eV": -1.4}, "Sb 5s": {"electrons_per_atom": 1.5, "centre_eV": -10.76, "lower_mark_eV": -11.1, "upper_mark_eV": -6.2}, "Sb 5p": {"electrons_per_atom": 3.2, "centre_eV": -4.64, "lower_mark_eV": -6.1, "upper_mark_eV": -2.0}, "P 3p": {"electrons_per_atom": 3.4, "centre_eV": -4.97, "lower_mark_eV": -6.4, "upper_mark_eV": -1.5}}, "states_at_the_fermi_level_per_eV_per_atom": 0.31, "mean_states_per_eV_per_atom_in_ranges_from_the_fermi_level": {"−1.5 to 0 eV": 0.49, "−0.3 to 0 eV": 0.37, "0 to 0.3 eV": 0.3, "0 to 1.5 eV": 0.51}, "shares_at_the_fermi_level_percent": {"Rh 4d": 49, "P 3p": 19, "La 5d": 8, "Sb 5p": 5, "Sb 5s": 3, "La 4f": 2, "the rest": 14}, "states_at_the_fermi_level_per_eV_per_atom_of_its_element": {"La 5d": 0.22, "La 4f": 0.05, "Rh 4d": 0.27, "Sb 5s": 0.089, "Sb 5p": 0.15, "P 3p": 0.26}}, "ground_state": {"method": "r²SCAN", "program": "our DFT code", "energy_above_hull_meV_per_atom": 78, "magnetic_order": "none"}, "notes_on_the_results": {"notes": ["Within 1.5 eV of the Fermi level the density of states, per eV and atom and averaged over about 0.1 eV, is highest (1.51) at the lower end of that range. Within 1.5 eV of the Fermi level it is lowest (0.27) at +0.30 eV."]}, "run_times": {"this_property": ["Our DFT code, r²SCAN single point with density of states (9 atoms, 324 k-points, 1,792-point k-mesh for the density of states): 19 s on 16 vCPUs (AMD EPYC)."]}}